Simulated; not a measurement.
{"formula": "C13H10N4", "space_group": "Cc", "property": "Bader charges", "method": {"name": "r²SCAN+rVV10, with Bader's analysis of the density", "program": "our DFT code", "known_error": "In our tests on over 100 crystals, our DFT code's and VASP's mean charges of an element differed by 0.01 e in the median, and by about 0.3 e at most, in perchlorates, where our DFT code's match a calculation with all the electrons."}, "notes": ["Sites are numbered by element in the order of the structure's list, and are given only where an element's atoms differ by 0.05 e or more.", "A Bader charge is not an oxidation state: in a salt it's usually smaller, and in an alloy it also counts how the atoms share the space.", "Our own script averages the atoms' charges, and gives any maximum of the density on a bond between two like atoms of a non-metal or metalloid to those atoms."], "caution": "The crystal's structure or ground state is in some doubt; see the notes after the results.", "values": {"mean_charges_e": {"C": 0.24, "H": 0.08, "N": -0.99}, "charges_of_unlike_sites_e": {"C1": -0.03, "C2": -0.02, "C3": -0.02, "C4": 0.36, "C5": 0.28, "C6": 0.0, "C7": 0.57, "C8": 0.05, "C9": 0.22, "C10": 0.93, "C11": 0.93, "C12": -0.05, "C13": -0.04, "H1": 0.08, "H2": 0.07, "H3": 0.08, "H4": 0.05, "H5": 0.08, "H6": 0.13, "H7": 0.09, "H8": 0.06, "H9": 0.08, "H10": 0.08, "N1": -0.77, "N2": -0.64, "N3": -1.28, "N4": -1.29}, "mean_basin_volumes_Å3": {"C": 10.0, "H": 6.4, "N": 17.9}}, "structure": {"cell": {"a": 11.306, "b": 12.069, "c": 7.854, "beta": 90.07}, "sites": [["C", "4a", 0, 0.0938, 0], ["C", "4a", 0.0175, 0.3157, 0.0932], ["C", "4a", 0.0513, 0.1213, 0.1542], ["C", "4a", 0.0603, 0.2329, 0.2013], ["C", "4a", 0.1355, 0.3777, 0.4122], ["C", "4a", 0.1797, 0.3603, 0.5945], ["C", "4a", 0.1881, 0.2359, 0.6042], ["C", "4a", 0.2332, 0.168, 0.7325], ["C", "4a", 0.2821, 0.2014, 0.8857], ["C", "4a", 0.29, 0.3125, 0.9412], ["C", "4a", 0.3289, 0.1225, 1.0001], ["C", "4a", 0.457, 0.3242, 0.3913], ["C", "4a", 0.4656, 0.2134, 0.4393], ["H", "4a", 0.0221, 0.4021, 0.1291], ["H", "4a", 0.0554, 0.4277, 0.405], ["H", "4a", 0.0851, 0.058, 0.2386], ["H", "4a", 0.1167, 0.3915, 0.6886], ["H", "4a", 0.2024, 0.413, 0.3278], ["H", "4a", 0.2332, 0.0798, 0.7063], ["H", "4a", 0.2642, 0.4012, 0.6163], ["H", "4a", 0.417, 0.3469, 0.2706], ["H", "4a", 0.4305, 0.1488, 0.3579], ["H", "4a", 0.4924, 0.4927, 0.4657], ["N", "4a", 0.1101, 0.2625, 0.3572], ["N", "4a", 0.1452, 0.187, 0.4665], ["N", "4a", 0.2975, 0.4022, 0.9932], ["N", "4a", 0.3701, 0.0597, 0.0953]], "relaxed_in": "r²SCAN+rVV10", "starting_structure": "a measured one from the Crystallography Open Database"}, "ground_state": {"method": "r²SCAN+rVV10", "program": "our DFT code", "energy_above_hull_meV_per_atom": 296, "magnetic_order": "none"}, "notes_on_the_results": {"notes": ["The remaining notes are on the crystal's structure and ground state.", "In our tests on crystals of molecules, so narrow a gap in r²SCAN+rVV10 was typically 25 to 40% narrower than HSE06's, which may itself be too narrow."]}, "run_times": {"this_property": ["Our DFT code, r²SCAN+rVV10 single point with Bader charges (54 atoms, 80 k-points): 63 s on 16 vCPUs (Intel Xeon)."]}}